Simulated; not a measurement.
{"material": "amorphous Ca₀.₆Ga₀.₄O₁.₂ on monolayer MoS₂", "family": "amorphous insulators on monolayer channels", "design": {"channel": "MoS2", "host": "Ca", "guest": "Ga", "share": 0.4, "nitrogen": 0}, "what": "one periodic stack of amorphous Ca₀.₆Ga₀.₄O₁.₂ and monolayer MoS₂, with two interfaces", "formula": "Ca36Ga24Mo12H8O76S24", "method": "A stack is periodic, with one perfect trigonal prismatic sheet of 12 formula units between the two faces of a film of the insulator. The film was melted and quenched alone by the learned potential PET-MAD, with every mass set to 25 u, and four hydrogens on each face, which extra anions balance (two H₂O in an oxide). Restraints kept it within 21 Å, the anions apart, and each hydrogen on an anion near its face. That potential, with D3's dispersion, laid the sheet on the film and set the stack's height. Then r²SCAN+rVV10 relaxed its atoms for up to about eight steps at Γ, and r²SCAN at one other k-point lined up the sheet and the film's middle by the potentials at their atoms. The insulator's edges are medians over 6 cells of the glass alone, which PET-MAD quenched and r²SCAN relaxed. They are from PBE0 with 1/ε∞ of exact exchange, in one snapshot of PET-MAD's zero-point and 300 K vibrations. The sheet is cut from the 2H crystal, as r²SCAN+rVV10 relaxes that. Its edges are the free sheet's in HSE06, each moved as spin–orbit coupling moves r²SCAN's. The code is our DFT code, but for the crystal, the spin–orbit shifts and the glass's ε∞, which are VASP's.", "check_against_measurements": {"summary": "This method failed its check, against 20 barriers for holes by photoemission on MoS₂ and WS₂ of one or more layers. A change of insulator was 1.31 eV off (root mean square), where 0.5 was allowed and predicting no change gives 1.28. The values were 1.0 eV off, and the worst, one each of TiO₂ and ZnO, 2.5 eV. Three changes of channel on silica were 0.95 eV off, against 0.57. Six conduction edges by internal photoemission were from 0.4 eV too low to 1.4 eV too high. These figures are from before hydrogen was tethered to the anions in the melt. The channel's gap, which the barrier for electrons subtracts, is unchecked, as are the density, the permittivity and the bonds.", "properties": {}}, "caveats": ["The barriers rest on the dipoles of the film's faces, which the potential and the assumed amount of hydrogen set, and the standard errors leave that out. The potential feels no long-range field, and nothing keeps a film unpolarised. So a stack's barriers are for the film's middle, between faces whose own can differ by 2 eV. An insulator that is grown on a sheet may meet it quite differently, and its screening of the sheet's gap isn't included.", "A stack has a gap if r²SCAN gives it over 0.3 eV at its one k-point. The others are averaged in, and the mean is unsound if they are the majority.", "By our own rule, a cell is partly crystallised if its cations' strongest Bragg peak is over half a perfect crystal's. Glassy ones have 0.15 to 0.4 of it, and some lie between.", "The hybrid's gaps of these glasses can miss those of real films by about 2 eV either way. Silica's is 9.9 eV against a measured 8.9 (Afanas'ev and Stesmans, 2000).", "The quick quench leaves defects in some films, such as molecules of water, or silicon with under four anions."], "this_stack": {"electron_barrier_ev": 2.244, "hole_barrier_ev": 1.087, "r2scan_gap_at_one_k_point_ev": 1.106}, "mean_of_all_stacks": {"electron_barrier_ev": 2.631, "hole_barrier_ev": 0.701, "percent_with_a_gap": 100.0}, "partly_crystallised": false, "strongest_bragg_peak_of_the_cations": 0.197, "closest_pair_across_without_hydrogen": {"atoms": "S–O", "angstrom": 2.43}, "hydrogens_on_no_anion": 0, "oxygens_with_two_or_more_hydrogens": 0, "quench_ps": 15.9, "structure_from_learned_potential": {"lattice_angstrom": [[11.0, 0.0, 0.0], [-5.5, 9.526, 0.0], [0.0, 0.0, 26.861]], "sites_fractional": [["Mo", 0.1589, 0.6625, 0.0538], ["S", 0.8253, 0.3291, 0.9961], ["S", 0.8291, 0.3297, 0.1113], ["Mo", 0.3258, 0.9973, 0.0553], ["S", 0.9935, 0.6638, 0.9962], ["S", 0.9933, 0.6636, 0.1121], ["Mo", 0.1606, 0.1615, 0.0546], ["S", 0.826, 0.8296, 0.9961], ["S", 0.8255, 0.8296, 0.1109], ["Mo", 0.327, 0.4968, 0.054], ["S", 0.9938, 0.1615, 0.9959], ["S", 0.9928, 0.1628, 0.1116], ["Mo", 0.4935, 0.8281, 0.0554], ["S", 0.1608, 0.4971, 0.9955], ["S", 0.1585, 0.4968, 0.1101], ["Mo", 0.4937, 0.3303, 0.0545], ["S", 0.161, 0.997, 0.9968], ["S", 0.1578, 0.9947, 0.1135], ["Mo", 0.658, 0.6623, 0.0539], ["S", 0.3271, 0.329, 0.9966], ["S", 0.3265, 0.3301, 0.1122], ["Mo", 0.826, 0.9963, 0.0537], ["S", 0.4929, 0.6633, 0.9962], ["S", 0.4931, 0.6617, 0.1128], ["Mo", 0.6598, 0.1629, 0.0547], ["S", 0.3276, 0.83, 0.9979], ["S", 0.325, 0.8286, 0.1128], ["Mo", 0.8264, 0.4968, 0.054], ["S", 0.4929, 0.1628, 0.9972], ["S", 0.4943, 0.1647, 0.1129], ["Mo", 0.9942, 0.8306, 0.0543], ["S", 0.6592, 0.4962, 0.9963], ["S", 0.6599, 0.4981, 0.1118], ["Mo", 0.9937, 0.3295, 0.0529], ["S", 0.6584, 0.9958, 0.9972], ["S", 0.6608, 0.9966, 0.1125], ["Ga", 0.9382, 0.8411, 0.4998], ["O", 0.1128, 0.7645, 0.283], ["O", 0.5873, 0.817, 0.8788], ["O", 0.8806, 0.0991, 0.3556], ["Ca", 0.4155, 0.3417, 0.6319], ["O", 0.1636, 0.2074, 0.6329], ["O", 0.3642, 0.5218, 0.6446], ["Ca", 0.5457, 0.1366, 0.6574], ["O", 0.4773, 0.7499, 0.4399], ["O", 0.4541, 0.2469, 0.7004], ["Ca", 0.1746, 0.0636, 0.5737], ["O", 0.2836, 0.0531, 0.4886], ["O", 0.181, 0.7104, 0.4674], ["Ca", 0.6719, 0.4949, 0.5488], ["O", 0.7722, 0.7188, 0.8167], ["Ga", 0.0174, 0.6588, 0.5862], ["O", 0.9392, 0.1547, 0.258], ["O", 0.776, 0.7816, 0.7081], ["O", 0.3634, 0.2457, 0.2349], ["O", 0.7197, 0.6949, 0.3717], ["Ca", 0.7809, 0.9862, 0.5801], ["O", 0.0646, 0.3719, 0.7225], ["O", 0.0446, 0.0145, 0.8325], ["Ca", 0.3662, 0.3141, 0.3728], ["O", 0.8675, 0.2071, 0.4631], ["Ga", 0.8857, 0.442, 0.333], ["Ca", 0.6, 0.7475, 0.3059], ["O", 0.8943, 0.5025, 0.5479], ["O", 0.0635, 0.4851, 0.3096], ["Ca", 0.6702, 0.152, 0.7993], ["Ca", 0.7397, 0.4979, 0.8215], ["Ca", 0.3046, 0.4222, 0.4957], ["Ca", 0.3128, 0.5084, 0.7316], ["Ca", 0.6712, 0.3223, 0.421], ["O", 0.0937, 0.3442, 0.5316], ["Ca", 0.0528, 0.1812, 0.7817], ["O", 0.3214, 0.0289, 0.6208], ["O", 0.5137, 0.7063, 0.7614], ["Ca", 0.9565, 0.3573, 0.2335], ["Ga", 0.168, 0.0558, 0.4338], ["Ca", 0.2022, 0.9876, 0.2542], ["Ca", 0.9814, 0.8415, 0.7727], ["O", 0.483, 0.3875, 0.4511], ["O", 0.4596, 0.6356, 0.5375], ["O", 0.6664, 0.962, 0.2473], ["Ga", 0.5638, 0.835, 0.8137], ["O", 0.5946, 0.9525, 0.3373], ["O", 0.5288, 0.2605, 0.8126], ["O", 0.8499, 0.0973, 0.6644], ["Ga", 0.0029, 0.0706, 0.6635], ["Ga", 0.4911, 0.9127, 0.2726], ["O", 0.5752, 0.8413, 0.6211], ["Ca", 0.3037, 0.41, 0.2634], ["O", 0.7693, 0.6884, 0.5012], ["O", 0.0135, 0.8812, 0.4367], ["Ga", 0.8181, 0.7459, 0.6459], ["Ga", 0.6653, 0.6786, 0.7608], ["Ca", 0.8239, 0.9179, 0.861], ["Ga", 0.6567, 0.5297, 0.3352], ["O", 0.9219, 0.6564, 0.644], ["Ca", 0.4231, 0.0029, 0.3692], ["Ca", 0.2503, 0.0462, 0.6975], ["Ca", 0.0624, 0.5915, 0.6935], ["Ca", 0.87, 0.9482, 0.2164], ["O", 0.0498, 0.031, 0.7224], ["O", 0.0002, 0.9459, 0.2985], ["O", 0.1433, 0.2081, 0.4457], ["O", 0.3829, 0.3043, 0.549], ["O", 0.6498, 0.3501, 0.6164], ["Ca", 0.7043, 0.9855, 0.4136], ["O", 0.2911, 0.3144, 0.7753], ["Ca", 0.9191, 0.6797, 0.2331], ["O", 0.7243, 0.7146, 0.2411], ["O", 0.7202, 0.2301, 0.7172], ["Ca", 0.0125, 0.4736, 0.4798], ["O", 0.9034, 0.5556, 0.7554], ["Ga", 0.242, 0.8659, 0.505], ["O", 0.3994, 0.8858, 0.5345], ["O", 0.7476, 0.1695, 0.5647], ["Ca", 0.6513, 0.9126, 0.7052], ["Ca", 0.2747, 0.0745, 0.8331], ["Ca", 0.9787, 0.7883, 0.3551], ["O", 0.6032, 0.4959, 0.7474], ["O", 0.9227, 0.5347, 0.8681], ["O", 0.6853, 0.1447, 0.8847], ["O", 0.9317, 0.9191, 0.6184], ["O", 0.7887, 0.4312, 0.2163], ["O", 0.6734, 0.9503, 0.5026], ["Ga", 0.4938, 0.803, 0.5076], ["O", 0.2909, 0.9589, 0.8976], ["O", 0.9291, 0.2788, 0.8197], ["O", 0.7773, 0.2687, 0.2995], ["Ga", 0.682, 0.1327, 0.4981], ["O", 0.163, 0.6457, 0.6121], ["O", 0.0738, 0.8175, 0.542], ["Ca", 0.4866, 0.9438, 0.8998], ["Ca", 0.7346, 0.4465, 0.6956], ["O", 0.4401, 0.9256, 0.7003], ["O", 0.4295, 0.0352, 0.2784], ["O", 0.3752, 0.7196, 0.2734], ["O", 0.652, 0.6173, 0.6141], ["Ga", 0.0046, 0.1827, 0.4936], ["Ga", 0.443, 0.2381, 0.4983], ["Ga", 0.5071, 0.6565, 0.6066], ["O", 0.5804, 0.3387, 0.3489], ["O", 0.1795, 0.2776, 0.3283], ["Ca", 0.5807, 0.2694, 0.266], ["O", 0.8329, 0.5692, 0.3123], ["O", 0.1817, 0.4667, 0.2123], ["Ga", 0.8004, 0.3422, 0.5896], ["O", 0.4889, 0.5114, 0.3136], ["O", 0.9273, 0.389, 0.641], ["O", 0.584, 0.0919, 0.4345], ["Ga", 0.0234, 0.115, 0.3122], ["Ca", 0.3629, 0.8456, 0.6191], ["O", 0.2091, 0.4892, 0.4318], ["O", 0.216, 0.9205, 0.7664], ["O", 0.2735, 0.7618, 0.3661], ["O", 0.97, 0.0167, 0.5231], ["O", 0.8997, 0.4351, 0.4006], ["Ca", 0.0457, 0.3241, 0.384], ["O", 0.7349, 0.9753, 0.7876], ["O", 0.2712, 0.0799, 0.3791], ["Ga", 0.2881, 0.6763, 0.4214], ["Ga", 0.2038, 0.676, 0.3047], ["Ca", 0.6092, 0.635, 0.4443], ["O", 0.4568, 0.9231, 0.8118], ["O", 0.6261, 0.2789, 0.5054], ["O", 0.0322, 0.8944, 0.1975], ["Ga", 0.3343, 0.8494, 0.7579], ["Ga", 0.8902, 0.2659, 0.6948], ["Ga", 0.7662, 0.0933, 0.3008], ["O", 0.2299, 0.6568, 0.7537], ["Ca", 0.1393, 0.4077, 0.6127], ["Ca", 0.0422, 0.512, 0.8043], ["Ga", 0.4557, 0.3185, 0.7631], ["H", 0.3596, 0.247, 0.1991], ["H", 0.7665, 0.4237, 0.1814], ["H", 0.2365, 0.5654, 0.2053], ["H", 0.6577, 0.6586, 0.2158], ["H", 0.9436, 0.5592, 0.9024], ["H", 0.2024, 0.9001, 0.9132], ["H", 0.7184, 0.2268, 0.9051], ["H", 0.8898, 0.2549, 0.8528]]}, "structure_after_r2scan": {"lattice_angstrom": [[11.0, 0.0, 0.0], [-5.5, 9.526, 0.0], [0.0, 0.0, 26.861]], "sites_fractional": [["Mo", 0.1403, 0.5903, 0.0537], ["S", 0.8052, 0.2585, 0.9962], ["S", 0.8083, 0.2585, 0.1129], ["Mo", 0.3047, 0.9243, 0.0536], ["S", 0.9731, 0.5918, 0.9967], ["S", 0.9759, 0.5923, 0.1126], ["Mo", 0.1393, 0.088, 0.0541], ["S", 0.8077, 0.7585, 0.9959], ["S", 0.806, 0.7569, 0.1126], ["Mo", 0.3056, 0.4238, 0.0531], ["S", 0.9724, 0.0891, 0.9956], ["S", 0.9737, 0.0912, 0.1119], ["Mo", 0.4732, 0.757, 0.0542], ["S", 0.1389, 0.424, 0.9947], ["S", 0.1387, 0.4221, 0.1106], ["Mo", 0.4727, 0.2571, 0.0535], ["S", 0.1382, 0.9228, 0.9958], ["S", 0.1384, 0.9248, 0.114], ["Mo", 0.639, 0.5914, 0.0535], ["S", 0.3055, 0.2557, 0.9953], ["S", 0.306, 0.2573, 0.1113], ["Mo", 0.8059, 0.9236, 0.0543], ["S", 0.4731, 0.5916, 0.9951], ["S", 0.4716, 0.5895, 0.1122], ["Mo", 0.6405, 0.0916, 0.0551], ["S", 0.3069, 0.758, 0.9957], ["S", 0.3059, 0.7572, 0.1122], ["Mo", 0.8064, 0.4249, 0.0546], ["S", 0.4739, 0.0904, 0.9964], ["S", 0.4719, 0.0912, 0.1127], ["Mo", 0.9749, 0.7601, 0.055], ["S", 0.6404, 0.4246, 0.9957], ["S", 0.6371, 0.4242, 0.1114], ["Mo", 0.9724, 0.2575, 0.0531], ["S", 0.6399, 0.9253, 0.9966], ["S", 0.6393, 0.9233, 0.1127], ["Ga", 0.9455, 0.8614, 0.5002], ["O", 0.1183, 0.788, 0.2823], ["O", 0.5874, 0.8235, 0.8783], ["O", 0.8864, 0.118, 0.3539], ["Ca", 0.4195, 0.3565, 0.6321], ["O", 0.1663, 0.2252, 0.6327], ["O", 0.3693, 0.5384, 0.6441], ["Ca", 0.5527, 0.1552, 0.6584], ["O", 0.4841, 0.7721, 0.4391], ["O", 0.4585, 0.2625, 0.701], ["Ca", 0.1805, 0.0826, 0.5737], ["O", 0.2901, 0.0723, 0.4878], ["O", 0.1881, 0.7301, 0.4675], ["Ca", 0.6791, 0.5124, 0.5492], ["O", 0.7772, 0.7347, 0.8163], ["Ga", 0.0241, 0.6788, 0.5861], ["O", 0.9472, 0.1792, 0.2561], ["O", 0.7804, 0.7961, 0.7078], ["O", 0.3674, 0.2714, 0.2362], ["O", 0.7238, 0.7176, 0.3725], ["Ca", 0.7868, 0.0044, 0.5798], ["O", 0.0669, 0.3865, 0.7254], ["O", 0.0489, 0.0263, 0.8325], ["Ca", 0.369, 0.335, 0.3734], ["O", 0.8748, 0.2266, 0.4618], ["Ga", 0.8922, 0.4648, 0.3338], ["Ca", 0.602, 0.7688, 0.3086], ["O", 0.9015, 0.5214, 0.5483], ["O", 0.0699, 0.5093, 0.3096], ["Ca", 0.6734, 0.1634, 0.7998], ["Ca", 0.7452, 0.5151, 0.8212], ["Ca", 0.3111, 0.441, 0.4953], ["Ca", 0.3165, 0.5209, 0.7318], ["Ca", 0.6765, 0.3439, 0.4218], ["O", 0.1004, 0.3648, 0.5308], ["Ca", 0.0588, 0.1955, 0.782], ["O", 0.3285, 0.0484, 0.621], ["O", 0.5172, 0.7185, 0.7603], ["Ca", 0.9665, 0.3845, 0.2348], ["Ga", 0.1738, 0.0752, 0.4336], ["Ca", 0.2083, 0.0092, 0.2531], ["Ca", 0.9857, 0.8527, 0.7719], ["O", 0.4896, 0.406, 0.4513], ["O", 0.4683, 0.6551, 0.5361], ["O", 0.6726, 0.9868, 0.2461], ["Ga", 0.5654, 0.8443, 0.813], ["O", 0.6004, 0.9767, 0.3366], ["O", 0.5336, 0.2729, 0.8138], ["O", 0.8538, 0.1135, 0.6652], ["Ga", 0.0071, 0.0867, 0.6637], ["Ga", 0.4978, 0.9366, 0.2724], ["O", 0.5806, 0.8581, 0.6205], ["Ca", 0.3077, 0.4381, 0.2639], ["O", 0.7772, 0.7077, 0.5021], ["O", 0.0182, 0.9009, 0.4363], ["Ga", 0.8229, 0.7629, 0.6453], ["Ga", 0.6701, 0.6928, 0.7603], ["Ca", 0.8273, 0.9332, 0.8592], ["Ga", 0.661, 0.5519, 0.3362], ["O", 0.9279, 0.6743, 0.644], ["Ca", 0.4283, 0.0244, 0.37], ["Ca", 0.2557, 0.0606, 0.6978], ["Ca", 0.0695, 0.6115, 0.6934], ["Ca", 0.8721, 0.9672, 0.2175], ["O", 0.055, 0.0458, 0.7222], ["O", 0.0051, 0.9689, 0.2952], ["O", 0.1494, 0.228, 0.4449], ["O", 0.3865, 0.3215, 0.5491], ["O", 0.6573, 0.3667, 0.6167], ["Ca", 0.7114, 0.0073, 0.4133], ["O", 0.2967, 0.3273, 0.7766], ["Ca", 0.921, 0.6987, 0.235], ["O", 0.728, 0.7361, 0.2439], ["O", 0.7269, 0.2499, 0.719], ["Ca", 0.0195, 0.4941, 0.4802], ["O", 0.9107, 0.5771, 0.7553], ["Ga", 0.2488, 0.8858, 0.505], ["O", 0.4063, 0.906, 0.5346], ["O", 0.76, 0.1908, 0.564], ["Ca", 0.6556, 0.9264, 0.7048], ["Ca", 0.2787, 0.0885, 0.8335], ["Ca", 0.9819, 0.8142, 0.3549], ["O", 0.6093, 0.5094, 0.7487], ["O", 0.928, 0.5494, 0.8672], ["O", 0.6876, 0.1441, 0.8872], ["O", 0.9363, 0.9364, 0.618], ["O", 0.7963, 0.4529, 0.216], ["O", 0.6799, 0.9702, 0.502], ["Ga", 0.4999, 0.8232, 0.5073], ["O", 0.2892, 0.9653, 0.8989], ["O", 0.9299, 0.2864, 0.8215], ["O", 0.7847, 0.2924, 0.2994], ["Ga", 0.6891, 0.1527, 0.4981], ["O", 0.1697, 0.6651, 0.6117], ["O", 0.0809, 0.8377, 0.542], ["Ca", 0.4831, 0.9468, 0.8985], ["Ca", 0.7416, 0.4658, 0.6955], ["O", 0.4459, 0.9421, 0.7008], ["O", 0.4343, 0.0579, 0.2773], ["O", 0.3808, 0.7432, 0.2732], ["O", 0.6564, 0.6325, 0.6142], ["Ga", 0.0109, 0.2023, 0.4933], ["Ga", 0.4488, 0.2565, 0.4987], ["Ga", 0.5126, 0.6731, 0.6059], ["O", 0.5857, 0.3611, 0.3494], ["O", 0.1846, 0.3018, 0.3277], ["Ca", 0.5856, 0.2923, 0.2672], ["O", 0.838, 0.5915, 0.3136], ["O", 0.1922, 0.5071, 0.2113], ["Ga", 0.8091, 0.3611, 0.5901], ["O", 0.4932, 0.5334, 0.314], ["O", 0.935, 0.4069, 0.6422], ["O", 0.5903, 0.1128, 0.4342], ["Ga", 0.0309, 0.1389, 0.3106], ["Ca", 0.3699, 0.8647, 0.6189], ["O", 0.2169, 0.5091, 0.4309], ["O", 0.2209, 0.9345, 0.7667], ["O", 0.2797, 0.7845, 0.3662], ["O", 0.9774, 0.0372, 0.5231], ["O", 0.9053, 0.4545, 0.4009], ["Ca", 0.0486, 0.3419, 0.3853], ["O", 0.7363, 0.9869, 0.7876], ["O", 0.2738, 0.0995, 0.3778], ["Ga", 0.2945, 0.6964, 0.4211], ["Ga", 0.2095, 0.7004, 0.3051], ["Ca", 0.6151, 0.6568, 0.4465], ["O", 0.4596, 0.9339, 0.8123], ["O", 0.6316, 0.2967, 0.506], ["O", 0.0309, 0.9092, 0.1944], ["Ga", 0.3384, 0.8627, 0.758], ["Ga", 0.8951, 0.2821, 0.6956], ["Ga", 0.7725, 0.1166, 0.2999], ["O", 0.234, 0.6704, 0.7538], ["Ca", 0.1455, 0.4255, 0.6119], ["Ca", 0.0424, 0.5186, 0.8025], ["Ga", 0.4616, 0.3323, 0.7641], ["H", 0.3627, 0.2709, 0.2003], ["H", 0.7704, 0.4432, 0.1814], ["H", 0.2527, 0.6079, 0.2126], ["H", 0.656, 0.6729, 0.2213], ["H", 0.9452, 0.5523, 0.9022], ["H", 0.192, 0.8969, 0.9045], ["H", 0.7144, 0.2313, 0.9037], ["H", 0.8916, 0.2585, 0.8546]]}, "definitions": "The barrier for holes is the channel's valence edge less the insulator's, and that for electrons is the insulator's conduction edge less the channel's. By our own rule, the glass's valence edge passes over one filled level for every 20 anions, which in oxides usually puts it 0.2 to 0.7 eV under the highest, and with nitrogen can put it further. Its conduction edge passes over up to as many empty levels that are spread over fewer than ten atoms.", "run_times": ["r²SCAN and HSE06 on the channel in our DFT code, 2 runs (3 to 12 atoms): 8 to 30 s each on 16 vCPUs (AMD EPYC, Intel Xeon).", "melt, quench and vibrations of the glass with PET-MAD, 6 runs (121 atoms): 2,902 to 3,726 s each on 4 vCPUs (AMD EPYC).", "r²SCAN relaxation of the glass in our DFT code, 6 runs (121 atoms): 150 to 550 s each on 16 vCPUs (AMD EPYC, Intel Xeon).", "levels of the glass in our DFT code, once with HSE06 and twice with dielectric-dependent PBE0, 6 runs (121 atoms): 398 to 678 s each on 16 vCPUs (AMD EPYC, Intel Xeon).", "melt and quench of the film with PET-MAD, 16 runs (144 atoms): 1,840 to 4,546 s each on 4 vCPUs (AMD EPYC).", "relaxation of the sheet on the film with PET-MAD and D3, 16 runs (180 atoms): 439 to 1,030 s each on 4 vCPUs (AMD EPYC).", "r²SCAN+rVV10 relaxation of the stack in our DFT code, 16 runs (180 atoms): 79 to 200 s each on 16 vCPUs (AMD EPYC, Intel Xeon)."]}